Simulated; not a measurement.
{"formula": "Dy2S3", "space_group": "Pnma", "property": "effective masses", "method": {"name": "r²SCAN without spin–orbit coupling or phonons, as the bare bands' conductivity masses, averaged over each edge's carriers at 300 K", "program": "Our DFT code and BoltzTraP2 26.3.1", "known_error": "We have no test with 4f electrons in the core, and in our tests against HSE06 with spin–orbit coupling, r²SCAN's mean masses were 8% off for the electrons of 12 semiconductors and 13% off for the holes of nine, which were mostly too light."}, "notes": ["A carrier's mass is the harmonic mean over directions.", "The distance to the next band is the least at one k-point, among the states within 0.1 eV of the edge.", "Real 4f levels, which are left out, can lie within the gap, and then take the place of a band edge.", "Coordinates of k are in the reciprocal axes of the conventional cell.", "The remaining notes are on the crystal's structure and ground state.", "A real form can lie above another if it is made at high pressure or temperature. DFT can also misrank two forms, as r²SCAN puts rutile above anatase, and hcp Co above bcc.", "Dy is calculated as trivalent, with its 4f electrons held in the core, so their moment and levels are left out. Its PAW file is pslibrary's, regenerated with an added f projector that was set by agreement with VASP."], "caution": "The crystal's structure or ground state is in some doubt; see the notes after the results.", "values": {"electron_mass_mₑ": 0.38, "electron_masses_by_direction_mₑ": {"along b": 0.35, "along c": 0.39, "along a": 0.42}, "electron_density_of_states_mass_mₑ": 0.38, "effective_density_of_conduction_states_at_300_K_per_cm3": 5.8e+18, "conduction_bottom_at": "Γ", "distance_to_the_next_conduction_band_eV": 0.64, "hole_mass_mₑ": 0.85, "hole_masses_by_direction_mₑ": {"along a": 0.6, "along c": 1.0, "along b": 1.1}, "hole_density_of_states_mass_mₑ": 2.0, "effective_density_of_valence_states_at_300_K_per_cm3": 7.1e+19, "valence_top_at": "near k = (0.4, 0, 0)", "distance_to_the_next_valence_band_eV": 0.0}, "structure": {"cell": {"a": 7.303, "b": 3.876, "c": 15.158}, "sites": [["Dy", "4c", 0.1392, 0.25, 0.2049], ["Dy", "4c", 0.2661, 0.25, 0.9575], ["S", "4c", 0.0105, 0.25, 0.3927], ["S", "4c", 0.1521, 0.25, 0.7816], ["S", "4c", 0.377, 0.25, 0.5679]], "relaxed_in": "r²SCAN", "starting_structure": "a measured one from the Crystallography Open Database"}, "ground_state": {"method": "r²SCAN", "program": "our DFT code", "energy_above_hull_meV_per_atom": 13, "magnetic_order_without_4f_moments": "none"}, "notes_on_the_results": {"notes": ["The remaining notes are on the crystal's structure and ground state.", "The crystal lies 13 meV per atom above another structure of this formula, one built by analogy with a form of Tm₂S₃, in space group Ia-3.", "At its size, the gap in r²SCAN is typically 20 to 40% too narrow, by our tests, and can be under half the real one."]}, "run_times": {"this_property": ["Our DFT code, r²SCAN single point with band energies, 6 runs (20 atoms, 24 k-points): from 14 s (bands at 36 k-points) to 43 s (bands at 250 k-points) on 16 vCPUs (AMD EPYC), summing to 3.0 min.", "Our DFT code, r²SCAN single point with band energies (20 atoms, 24 k-points, bands at 1 k-point): 15 s on 4 vCPUs (AMD EPYC).", "BoltzTraP2, band interpolation and Boltzmann transport (20 atoms, 8 bands, 612 irreducible k-points): 13 s on 4 vCPUs (Intel Xeon).", "Together these used 51 vCPU-minutes."]}}